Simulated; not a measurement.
{"formula": "TlPSeS2", "space_group": "Immm", "property": "Bader charges", "method": {"name": "r²SCAN+rVV10, with Bader's analysis of the density", "program": "our DFT code", "known_error": "In our tests on over 100 crystals, our DFT code's and VASP's mean charges of an element differed by 0.01 e in the median, and by about 0.3 e at most, in perchlorates, where our DFT code's match a calculation with all the electrons."}, "notes": ["A Bader charge is not an oxidation state: in a salt it's usually smaller, and in an alloy it also counts how the atoms share the space.", "Our own script averages the atoms' charges, and gives any maximum of the density on a bond between two like atoms of a non-metal or metalloid to those atoms.", "The values leave out spin–orbit coupling.", "The remaining notes are on the crystal's structure and ground state.", "The gap in r²SCAN+rVV10 is typically 20 to 30% too narrow, by our tests."], "values": {"mean_charges_e": {"Tl": 0.67, "P": 1.37, "Se": -0.25, "S": -0.89}, "mean_basin_volumes_Å3": {"Tl": 29.6, "P": 11.6, "Se": 27.0, "S": 28.9}}, "structure": {"cell": {"a": 6.935, "b": 7.837, "c": 9.277}, "sites": [["Tl", "4g", 0, 0.2619, 0], ["P", "4i", 0, 0, 0.331], ["Se", "4h", 0, 0.2147, 0.5], ["S", "8m", 0.2427, 0, 0.2183]], "relaxed_in": "r²SCAN+rVV10", "starting_structure": "a calculated one, made by putting other elements into a structure from the Materials Project or the Crystallography Open Database and relaxing it with the learned potential PET-OMat"}, "ground_state": {"method": "r²SCAN+rVV10", "program": "our DFT code", "energy_above_hull_meV_per_atom": 7, "magnetic_order": "none"}, "notes_on_the_results": {"notes": ["The remaining notes are on the crystal's structure and ground state.", "The crystal's strongest bonds, judged by their lengths, formed chains before its relaxation, and now form a three-dimensional network."]}, "run_times": {"this_property": ["Our DFT code, r²SCAN+rVV10 single point with Bader charges (10 atoms, 144 k-points): 18 s on 4 vCPUs (AMD EPYC)."]}}